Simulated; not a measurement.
{"material": "amorphous SiO₂/largely crystalline HfO₂ with an oxide layer of Cs, at 3.6×10¹⁴ cations/cm²", "family": "thinner and thicker dipole layers between amorphous silica and largely crystalline hafnia", "design": {"dopant": "Cs", "codopant": null, "share": 50, "cations": 4}, "added_cations_1e14_per_cm2": {"Cs": 3.63}, "method": "Learned potentials made this structure. NEP89 quenched the two films, and PET-MAD relaxed them, and then, with every mass set to 25 u, melted the middle of the stack at 5000 K, held it at 3200 K for 4.5 ps, cooled it to 1400 K in 9 ps and then to 100 K, and relaxed it. r²SCAN at 500 eV (PAW, Γ point, dipole correction) then relaxed it for up to 12 steps, towards 0.12 eV/Å. Atoms tagged 0 stayed where the potentials put them, and those tagged 2 moved as one body. The undoped stacks' and crystalline oxides' values were calculated beforehand in the DFT code, with the same PAW files. A threshold shift is the vacuum step of a blank, which is the same stack with a layer of HfO₂, less this stack's. The blank's layer has as many cations as this one. What HSE06 adds to the blank is taken from a blank with eight. No cell was tested for whether bonds still join the silica to the hafnia.", "check_against_measurements": "At this dose the method failed its check. With La, Al and Y, mean shifts from the blank were 0.165 V off, where predicting no shift gives 0.166, though the three came out in the measured order. From the stack with no layer, which wasn't the check's zero, they were 0.05 V off. The measured values were interpolated or scaled from other doses, and the other elements and quantities are unchecked at this one. No measured shift was compared for Cs.", "limits": "There is no silicon channel, gate metal or fixed charge, and the layer was put at the interface by hand. The potentials have no explicit long-range electrostatics. PET-MAD's energies favour large dipoles more than r²SCAN's do, so it probably exaggerates differences between layers. The slab's free faces can set its gap. The melt's height is fixed by an assumed volume for each oxide, which the added thickness mostly repeats.", "note": "This is one small glass. Its step scatters from glass to glass by 0.6 to 1.2 V, depending on the layer, so only the mean of many is a prediction. A state's shares are as the DFT code divides it among the atoms, and another division would give other shares.", "zero_of_the_shifts": "The blank only adds HfO₂ to HfO₂, which should shift nothing, yet its vacuum step lies 0.21 ± 0.05 V from that of the stack with no layer, for an unknown cause. So the zero of these shifts is unsure by about that much, and those from the blank were mostly more negative than the measured ones.", "threshold_shift_of_all_cells_V": {"mean": -1.535, "standard_error": 0.116, "cells": 126, "mean_from_the_stack_with_no_layer": -1.317}, "r2SCAN": {"vacuum_step_hafnia_less_silica_eV": -2.069, "slab_gap_eV": 2.938, "highest_filled_state_shares": {"Si": 0.01, "O": 0.94, "Hf": 0.04, "Cs": 0.01}, "lowest_empty_state_shares": {"Si": 0.0, "O": 0.45, "Hf": 0.55, "Cs": 0.0}, "threshold_shift_V": 0.111, "largest_force_left_eV_per_angstrom": 0.075, "dopants": {"Cs": {"effective_coordination_number": 8.03, "oxygen_bond_angstrom": 3.258, "share_of_its_oxygens_on_Si": 0.7, "share_of_its_oxygens_on_Hf": 0.47}}, "Si_O_Si_bridges": 46, "oxygens_on_one_Si": 5, "O_O_bonds": 0}, "structure_from_the_learned_potentials": {"cell_angstrom": [10.5, 10.5, 28.0], "elements": "Si Si Si O Si O Si O O O O Si Si Si Si O O Si O Si Si O O Si O Si O O Si O O Si O Si O Si Si O Si Si Si O O O O O O O O Si O O O O Si O O O O O O O O O O O O O O O O O O Hf Hf O O O O O O O O O Hf O O O O O O O O Hf O O O Hf O Hf O O Hf O Hf Hf Hf O O O Hf O O Hf Hf O O Hf O O Hf Hf O O O Hf Hf O O Hf Hf O Hf O O O O Hf Hf O O Hf O O O Cs Cs O Cs Cs", "tags": "101111000111011101011101101001101000010001110000010101001001000001010111211112112111222122212111221211221122222222112222112121111211212112121221111111", "positions_angstrom": [[2.967, 6.654, 11.21], [4.583, 10.281, 5.942], [5.761, 5.795, 10.931], [0.661, 0.807, 10.994], [7.72, 6.642, 13.293], [8.263, 3.768, 9.899], [7.96, 3.932, 8.327], [3.571, 0.845, 5.184], [2.392, 4.998, 7.446], [1.825, 2.753, 11.888], [5.896, 6.706, 9.562], [9.786, 8.66, 11.885], [2.43, 1.911, 5.701], [2.33, 1.267, 11.202], [4.417, 3.154, 10.211], [2.823, 0.801, 9.644], [4.439, 0.126, 7.544], [1.726, 4.064, 10.956], [9.932, 1.533, 7.2], [9.396, 4.679, 10.612], [9.549, 0.934, 11.129], [4.442, 6.285, 11.715], [4.771, 2.489, 8.722], [2.129, 9.211, 12.932], [5.582, 4.218, 10.595], [3.667, 1.329, 8.346], [3.014, 6.728, 9.594], [2.744, 3.464, 5.272], [8.448, 7.494, 6.498], [10.256, 8.294, 10.363], [2.684, 0.14, 12.386], [3.612, 7.319, 6.229], [1.908, 5.517, 11.726], [7.721, 10.218, 5.76], [0.664, 5.128, 5.58], [2.115, 6.365, 8.277], [6.062, 6.389, 7.967], [8.896, 1.992, 12.14], [2.249, 4.91, 5.821], [8.604, 1.15, 8.054], [9.87, 1.815, 5.596], [3.016, 3.982, 9.965], [2.697, 8.072, 11.923], [8.951, 6.134, 9.953], [9.361, 3.34, 5.259], [0.924, 1.578, 5.131], [7.606, 2.42, 7.869], [9.434, 7.773, 7.776], [8.337, 8.736, 5.458], [9.891, 7.207, 9.219], [4.711, 6.505, 7.107], [4.104, 2.014, 11.306], [7.852, 10.403, 7.373], [8.978, 7.518, 12.667], [9.651, 4.77, 6.002], [9.295, 4.494, 7.575], [0.656, 6.338, 8.831], [6.132, 10.405, 5.415], [3.072, 6.178, 5.172], [9.427, 4.692, 12.179], [4.128, 8.732, 5.642], [7.008, 7.414, 7.192], [8.808, 6.131, 5.668], [6.715, 4.896, 7.957], [2.352, 7.602, 7.238], [2.558, 9.038, 14.493], [8.712, 0.802, 5.017], [0.524, 9.016, 12.88], [2.51, 1.845, 7.328], [8.917, 0.898, 9.605], [8.152, 5.426, 14.234], [0.349, 4.094, 10.126], [8.718, 1.676, 22.91], [0.872, 6.903, 18.576], [4.212, 6.923, 18.75], [4.072, 7.38, 16.775], [6.932, 2.843, 14.759], [8.688, 3.427, 20.955], [8.338, 7.348, 16.86], [4.278, 3.317, 17.023], [1.033, 8.662, 22.983], [4.861, 8.774, 19.376], [4.743, 5.032, 19.392], [7.308, 3.803, 17.841], [4.842, 5.165, 21.44], [8.721, 8.669, 22.919], [8.685, 10.416, 20.963], [2.36, 5.474, 18.507], [5.962, 3.418, 21.143], [3.472, 1.669, 22.922], [8.691, 6.927, 20.954], [0.566, 10.418, 17.926], [0.718, 6.921, 21.154], [3.345, 3.696, 18.708], [2.35, 1.99, 18.962], [7.678, 0.879, 17.923], [3.474, 8.66, 22.91], [7.432, 6.918, 22.536], [9.502, 1.721, 19.434], [10.098, 5.173, 21.441], [3.428, 10.31, 17.381], [7.555, 9.071, 18.964], [7.426, 3.422, 22.536], [3.439, 6.898, 20.962], [6.092, 3.797, 16.242], [2.264, 0.044, 18.94], [10.098, 8.668, 21.453], [3.432, 10.422, 20.965], [3.433, 3.409, 20.956], [3.472, 5.156, 22.916], [10.098, 1.67, 21.448], [1.031, 1.671, 22.978], [1.028, 5.17, 22.974], [7.429, 10.42, 22.544], [8.592, 3.444, 13.617], [10.008, 3.054, 14.732], [0.71, 3.42, 21.157], [2.183, 10.416, 22.553], [6.282, 8.666, 22.967], [0.711, 10.418, 21.17], [7.51, 2.514, 19.198], [2.637, 8.643, 16.472], [6.277, 5.169, 22.965], [6.942, 6.105, 11.95], [8.718, 5.177, 22.907], [8.142, 7.098, 18.786], [5.946, 10.144, 18.31], [5.752, 5.571, 15.716], [1.012, 7.5, 16.721], [2.181, 6.912, 22.547], [6.444, 7.387, 16.132], [2.388, 8.297, 18.792], [4.841, 1.67, 21.446], [10.006, 8.436, 19.327], [6.279, 1.675, 22.969], [6.231, 6.794, 18.245], [9.813, 5.716, 19.11], [4.85, 8.664, 21.443], [9.243, 10.347, 18.79], [5.957, 10.419, 21.159], [6.038, 9.358, 16.553], [2.182, 3.416, 22.544], [5.964, 6.914, 21.145], [5.614, 1.613, 19.3], [8.915, 10.009, 11.754], [2.152, 1.955, 14.98], [0.615, 5.835, 14.439], [6.869, 7.725, 14.164], [8.416, 0.028, 14.867], [5.722, 9.853, 11.072]]}, "structure_after_r2SCAN": {"cell_angstrom": [10.5, 10.5, 28.0], "elements": "Si Si Si O Si O Si O O O O Si Si Si Si O O Si O Si Si O O Si O Si O O Si O O Si O Si O Si Si O Si Si Si O O O O O O O O Si O O O O Si O O O O O O O O O O O O O O O O O O Hf Hf O O O O O O O O O Hf O O O O O O O O Hf O O O Hf O Hf O O Hf O Hf Hf Hf O O O Hf O O Hf Hf O O Hf O O Hf Hf O O O Hf Hf O O Hf Hf O Hf O O O O Hf Hf O O Hf O O O Cs Cs O Cs Cs", "tags": "101111000111011101011101101001101000010001110000010101001001000001010111211112112111222122212111221211221122222222112222112121111211212112121221111111", "positions_angstrom": [[2.999, 6.667, 11.194], [4.583, 10.281, 5.942], [5.779, 5.787, 10.915], [0.685, 0.845, 10.962], [7.811, 6.644, 13.192], [8.28, 3.78, 9.897], [7.96, 3.932, 8.327], [3.571, 0.845, 5.184], [2.392, 4.998, 7.446], [1.831, 2.794, 11.87], [5.895, 6.714, 9.558], [9.877, 8.654, 11.834], [2.43, 1.911, 5.701], [2.356, 1.317, 11.173], [4.424, 3.177, 10.191], [2.836, 0.798, 9.638], [4.439, 0.126, 7.544], [1.735, 4.097, 10.927], [9.932, 1.533, 7.2], [9.433, 4.691, 10.571], [9.58, 0.931, 11.098], [4.458, 6.251, 11.715], [4.771, 2.489, 8.722], [2.198, 9.254, 12.863], [5.608, 4.212, 10.576], [3.667, 1.329, 8.346], [3.02, 6.741, 9.584], [2.744, 3.464, 5.272], [8.448, 7.494, 6.498], [10.349, 8.307, 10.316], [2.713, 0.191, 12.339], [3.612, 7.319, 6.229], [1.91, 5.552, 11.7], [7.721, 10.218, 5.76], [0.664, 5.128, 5.58], [2.115, 6.365, 8.277], [6.062, 6.389, 7.967], [8.906, 1.978, 12.103], [2.249, 4.91, 5.821], [8.604, 1.15, 8.054], [9.87, 1.815, 5.596], [3.034, 4.015, 9.95], [2.771, 8.101, 11.886], [8.973, 6.154, 9.95], [9.361, 3.34, 5.259], [0.924, 1.578, 5.131], [7.606, 2.42, 7.869], [9.434, 7.773, 7.776], [8.337, 8.736, 5.458], [9.918, 7.211, 9.202], [4.711, 6.505, 7.107], [4.095, 2.047, 11.29], [7.852, 10.403, 7.373], [9.098, 7.47, 12.573], [9.651, 4.77, 6.002], [9.295, 4.494, 7.575], [0.653, 6.314, 8.804], [6.132, 10.405, 5.415], [3.072, 6.178, 5.172], [9.516, 4.694, 12.139], [4.128, 8.732, 5.642], [7.008, 7.414, 7.192], [8.808, 6.131, 5.668], [6.715, 4.896, 7.957], [2.352, 7.602, 7.238], [2.677, 9.147, 14.404], [8.712, 0.802, 5.017], [0.596, 9.028, 12.847], [2.51, 1.845, 7.328], [8.906, 0.884, 9.6], [8.216, 5.45, 14.182], [0.377, 4.104, 10.068], [8.96, 1.804, 22.671], [1.087, 7.024, 18.4], [4.422, 7.043, 18.537], [4.27, 7.55, 16.584], [6.958, 2.876, 14.597], [8.93, 3.555, 20.716], [8.499, 7.466, 16.615], [4.43, 3.405, 16.826], [1.275, 8.79, 22.744], [5.106, 8.886, 19.153], [4.962, 5.141, 19.16], [7.493, 3.939, 17.623], [5.084, 5.293, 21.2], [8.963, 8.797, 22.68], [8.927, 10.544, 20.724], [2.575, 5.605, 18.303], [6.204, 3.546, 20.904], [3.714, 1.797, 22.683], [8.933, 7.055, 20.715], [0.836, 10.504, 17.686], [0.96, 7.049, 20.915], [3.537, 3.824, 18.506], [2.547, 2.119, 18.801], [7.88, 1.012, 17.699], [3.716, 8.788, 22.671], [7.674, 7.046, 22.297], [9.752, 1.835, 19.189], [10.34, 5.301, 21.202], [3.71, 10.447, 17.256], [7.787, 9.206, 18.714], [7.668, 3.55, 22.297], [3.681, 7.026, 20.723], [6.216, 3.922, 16.05], [2.497, 0.185, 18.769], [10.34, 8.796, 21.214], [3.674, 10.55, 20.726], [3.675, 3.537, 20.717], [3.714, 5.284, 22.677], [10.34, 1.798, 21.209], [1.273, 1.799, 22.739], [1.27, 5.298, 22.735], [7.671, 10.548, 22.305], [8.654, 3.451, 13.545], [10.031, 3.015, 14.689], [0.952, 3.548, 20.918], [2.425, 10.544, 22.314], [6.524, 8.794, 22.728], [0.953, 10.546, 20.931], [7.738, 2.642, 18.951], [2.8, 8.796, 16.357], [6.519, 5.297, 22.726], [6.994, 6.07, 11.9], [8.96, 5.305, 22.667], [8.344, 7.231, 18.53], [6.14, 10.282, 18.071], [5.807, 5.686, 15.54], [1.202, 7.616, 16.558], [2.423, 7.04, 22.307], [6.563, 7.485, 15.938], [2.608, 8.423, 18.606], [5.083, 1.798, 21.206], [10.233, 8.573, 19.106], [6.521, 1.803, 22.73], [6.438, 6.894, 18.051], [10.03, 5.832, 18.888], [5.092, 8.792, 21.204], [9.473, 10.477, 18.526], [6.199, 10.547, 20.92], [6.24, 9.479, 16.335], [2.424, 3.544, 22.305], [6.206, 7.042, 20.906], [5.825, 1.757, 19.078], [8.982, 9.988, 11.722], [2.237, 2.073, 14.909], [0.66, 5.814, 14.445], [6.968, 7.79, 13.981], [8.593, 0.049, 14.712], [5.825, 9.962, 10.941]]}, "run_times": ["melt and quench of 2 cells with the learned potential PET-MAD, 64 runs (150 atoms): 2,106 to 4,467 s each on 4 vCPUs (AMD EPYC, Intel Xeon).", "r²SCAN relaxation, 127 runs (150 atoms): 109 to 1,030 s each on 16 vCPUs (AMD EPYC, Intel Xeon).", "HSE06 single point, 4 runs (150 atoms): 405 to 669 s each on 16 vCPUs (AMD EPYC, Intel Xeon)."]}